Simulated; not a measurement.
{"formula": "SrCo2P2", "space_group": "I4/mmm", "property": "magnetic moments under pressure", "method": {"name": "r²SCAN, from cells of slightly less and more volume with the shape and atoms relaxed, at 0 K", "program": "dft", "known_error": "In our tests of r²SCAN on three strongly magnetic metals, the net moment's fall with pressure was within 12% of the measured one in two of them, but three times too small in YFe₂, and in 29 crystals whose d ln m/d ln V was 1 or more, another meta-GGA found no magnetic order in half, and typically differed by a factor of two in the rest."}, "notes": ["The remaining notes are on the crystal's structure and ground state.", "r²SCAN can give a metal moments that are too large, or that the real one lacks, and can choose the wrong order."], "caution": "The crystal's structure or ground state is in some doubt; see the notes after the results.", "structure": {"cell": {"a": 3.791, "c": 11.459}, "sites": [["Sr", "2a", 0, 0, 0], ["Co", "4d", 0, 0.5, 0.25], ["P", "4e", 0, 0, 0.3462]], "relaxed_in": "r²SCAN", "starting_structure": "a measured one from the Crystallography Open Database"}, "values": {"log_moment_slope_with_log_volume": 0.49, "hydrostatic_bulk_modulus_GPa": 89.7}, "ground_state": {"method": "r²SCAN", "program": "dft", "energy_above_hull_meV_per_atom": 0, "magnetic_order": "ferromagnetic", "kind_of_order_is_decided_in_this_method": false}, "notes_on_the_results": {"notes": ["With 2% less and more volume (steps of 0.02 in ln V), and the shape and atoms relaxed, in the same magnetic order, the pressure changes by +1.86 and −1.73 GPa, which is a bulk modulus of 89.7 GPa. Each 1% of volume changes a by 0.22% and c by 0.56%.", "The integral of the spin density's size, which is 0.27 μB per atom, changes by −1.05% when squeezed and by +0.91% when stretched, so d ln m/d ln V is 0.49. The net moment changes by −0.011 and +0.009 μB per formula unit.", "The remaining notes are on the crystal's structure and ground state.", "The magnetic order is undecided, since the lowest states are too close to rank with confidence."]}, "run_times": {"this_property": ["r²SCAN relaxation in a fixed cell, 5 runs (5 atoms, 972 k-points, spin-polarised): from 12 s (1 step) to 35 s (3 steps) on 16 vCPUs, summing to 1.9 min."]}}